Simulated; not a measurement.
{"formula": "Ca2InS4", "space_group": "P-1", "property": "band gap under pressure", "method": {"name": "r²SCAN, from cells of slightly less and more volume with the shape and atoms relaxed, at 0 K", "program": "dft", "known_error": "In our tests of r²SCAN on nine mostly stiff crystals without moments, the gap's dE/d ln V was on average 1.0 eV from the measured one and its dE/dP 7 meV per GPa, though a soft crystal's error per GPa can be many times that."}, "notes": ["The remaining notes are on the crystal's structure and ground state.", "The gap in r²SCAN is typically 20 to 30% too narrow, by our tests."], "caution": "Some of these results are doubtful; see the notes after them.", "values": {"gap_slope_with_pressure_meV_per_GPa": null, "gap_slope_with_log_volume_eV": null, "least_direct_gap_slope_with_log_volume_eV": 0.08, "hydrostatic_bulk_modulus_GPa": 38.4}, "structure": {"cell": {"a": 5.785, "b": 9.055, "c": 12.75, "alpha": 82.27, "beta": 89.87, "gamma": 90.12}, "sites": [["Ca", "2i", 0.2436, 0.092, 0.3792], ["Ca", "2i", 0.2495, 0.629, 0.5572], ["Ca", "2i", 0.2508, 0.3805, 0.9526], ["Ca", "2i", 0.2501, 0.8169, 0.8251], ["In", "2i", 0.2059, 0.8609, 0.1486], ["In", "2i", 0.3099, 0.1932, 0.6563], ["S", "2i", 0.0629, 0.5564, 0.7621], ["S", "2i", 0.2458, 0.3478, 0.4885], ["S", "2i", 0.2421, 0.1328, 0.8468], ["S", "2i", 0.253, 0.1307, 0.149], ["S", "2i", 0.2548, 0.7884, 0.3431], ["S", "2i", 0.2522, 0.673, 0.0277], ["S", "2i", 0.2543, 0.9326, 0.6019], ["S", "2i", 0.4286, 0.5513, 0.7616]], "relaxed_in": "r²SCAN", "starting_structure": "a guess, made by putting other elements into another crystal's structure, and relaxing or resizing it with learned potentials"}, "ground_state": {"method": "r²SCAN", "program": "dft", "energy_above_hull_meV_per_atom": 69, "band_gap_eV": 2.13, "magnetic_order": "none"}, "notes_on_the_results": {"notes": ["With 2% less and more volume (steps of 0.02 in ln V), and the shape and atoms relaxed, the pressure changes by +0.80 and −0.73 GPa, which is a bulk modulus of 38.4 GPa. Each 1% of volume changes a by 0.41%, b by 0.34% and c by 0.25%, and the angles too.", "The r²SCAN gap changes by −46 meV when squeezed and by +35 meV when stretched. Those make no single slope, as the bottom of the conduction bands moves to another k-point when stretched. The squeezed side alone gives a dE/d ln V of 2.28 eV and the stretched side 1.73, and neither counts as a result.", "The least direct gap changes by −4 meV when squeezed and by −1 meV when stretched, so its dE/d ln V is 0.08 eV and its dE/dP is −2.0 meV per GPa. The two sides differ, so that slope is rough.", "A slope of under 1 eV in the volume is within the method's error, so even its sign is unsure."]}, "run_times": {"this_property": ["r²SCAN relaxation in a fixed cell, 9 runs (28 atoms, 64 k-points): from 62 s (4 steps) to 2.6 min (6 steps) on 16 vCPUs (Intel Xeon), summing to 17 min.", "r²SCAN single point with band energies, 3 runs (28 atoms, 16 k-points): from 20 s (bands at 36 k-points) to 35 s (bands at 46 k-points) on 16 vCPUs (Intel Xeon), summing to 90 s.", "Together these used 4.8 vCPU-hours."]}}